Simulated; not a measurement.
{"formula": "Sr2RuO5", "space_group": "Pnma", "property": "barrier to an ion's migration", "of": {"ion": "Sr", "charge": 2, "mechanism": "vacancy", "path": "the easiest"}, "method": {"name": "r²SCAN in a supercell, on paths from nudged elastic bands in the learned potential PET-OMat", "program": "The DFT code, with UPET 0.3.1 and ASE 3.30 for the paths", "known_error": "For doubly charged ions in magnets we have compared only two barriers with measurements, and r²SCAN+U was within the measured range for Co in CoO, and 0.4 eV above it for Ni in NiO, where half of that came from a saddle that ended in a higher electronic state."}, "notes": ["The barrier is the least energy, above the lowest form of one isolated vacancy, at which the hops that were found join into an endless path. The energy to make the vacancy, its binding to other defects, and zero-point motion are left out.", "The potential's own figures come from structures that the learned potential PET-OMat relaxed and DFT didn't. The potential was trained on PBE, and has no notion of charge.", "An element's sites are numbered in the order in which the structure lists them.", "The search follows a limited number of forms and hops, and can miss a lower path.", "Fixed settings of the search for hops, unless a run says otherwise: BFGS relaxes the defect's forms to 0.015 eV/Å or for 150 steps, whichever comes first. Each hop is first relaxed halfway along, in up to 5 of the roomiest ways past the atoms in between. Only hops that may bear on a barrier, and a few more, get a band, by one of those ways. Another way gets one only if its middle lies below that band's top, so a lower way can be missed. A band starts with 5 to 9 images between its ends, and has springs of 1 eV/Å² and the improved tangent. FIRE moves it to 0.3 eV/Å or for 25 steps, and then, with its top image climbing and looser limits for the others, to 0.04 eV/Å or for 80 steps. A band that passes a resting place is split there. A top image that hasn't settled is then moved on its own, by BFGS. A hop is given up if its ends relax to other places, if over 0.12 eV/Å is left on its top image, or if an atom jumps over 2.2 Å between images. In a larger cell BFGS relaxes each form and saddle to 0.01 eV/Å or for 110 steps, with a saddle kept from moving along its unstable mode, or along its band if none is found. It counts as lost there if its fastest atom's distance to one of its 4 nearest neighbours changes by over 0.3 Å. Any band still running 120 minutes into the search is stopped, and so is any relaxation at 180 minutes.", "Fixed settings of the denser bands in PET-OMat: up to 12 hops that still have no saddle, and may decide the easiest path or the barrier that was asked for, get such bands from two starts, and keep the lower. Those have 7 to 35 images between their ends, whatever number the run has set, and springs of 5 eV/Å². FIRE moves them whole for up to 250 steps, and only then do their top images climb, by BFGS. They are given up 220 minutes into the search, and in this potential the search's other two limits on time are 180 minutes longer than usual.", "Fixed settings of DFT's correction of a hop: it takes up to 10 quasi-Newton steps, which start from the potential's force constants and move no atom over 0.2 Å. They end once the next is predicted to change the energy by under 0.02 eV, or 0.06 after the last that is allowed, and that change is added. A saddle whose first forces reach 0.15 eV/Å (rms) is also tested by a step off it, if any step is left.", "The remaining notes are on the crystal's structure and ground state.", "r²SCAN can choose the wrong magnetic order, or give one to a crystal that really has none."], "caution": "Some of these results are doubtful; see the notes after them.", "values": {"barrier_eV": 1.24, "path_crosses_the_crystal": "along b", "hops_calculated_in_DFT": [{"between": "Sr1 and Sr2", "length_Å": 3.75, "saddle_above_the_lowest_form_eV": 1.24}, {"between": "Sr1 and Sr1", "length_Å": 3.66, "direction": "in the ac plane", "saddle_above_the_lowest_form_eV": 1.24}], "energy_above_the_lowest_form_eV": {"Sr1": 0.0, "Sr2": 0.27}, "neighbours_of_the_moving_ion": {"at_the_limiting_saddle": "4 O at 2.27 to 2.54 Å, 2 more O at 2.90 to 3.21 Å and 3 Ru at 3.23 to 3.59 Å", "nearest_other_atom_there": "O at 3.24 Å", "nearest_O_there_had_they_not_moved": "1.80 to 2.87 Å", "nearest_O_when_it_is_on_its_lattice_site": "10 at 2.58 to 2.79 Å"}, "by_the_learned_potential_alone": {"barrier_without_size_correction_eV": 1.03, "energies_along_the_limiting_hop_without_size_correction_eV": [0.01, 0.18, 0.24, 0.45, 0.93, 1.25, 0.41, 0.19, 0.09], "limiting_hop_bows_by_Å": 0.2}}, "structure": {"cell": {"a": 7.058, "b": 5.542, "c": 10.857}, "sites": [["Sr", "4c", 0.0351, 0.25, 0.2062], ["Sr", "4c", 0.3136, 0.25, 0.9167], ["Ru", "4c", 0.3091, 0.25, 0.5638], ["O", "4a", 0, 0, 0], ["O", "4c", 0.2266, 0.25, 0.3971], ["O", "4c", 0.4657, 0.25, 0.6987], ["O", "8d", 0.1504, 0.0056, 0.6144]], "relaxed_in": "r²SCAN", "starting_structure": "a calculated one from the Alexandria database"}, "ground_state": {"method": "r²SCAN", "program": "dft", "energy_above_hull_meV_per_atom": 14, "magnetic_order": "antiferromagnetic"}, "notes_on_the_results": {"notes": ["The supercell has 128 atoms and repeats every 12.9 Å, with the crystal's lattice held. The vacancy is made by removing Sr²⁺, against a uniform background charge, so no polaron goes with it. The crystal's gap is too narrow to tell whether the vacancy keeps that charge, or passes some of it to the bands.", "In PET-OMat the perfect supercell is slightly unstable: relaxed from small random shifts, its atoms end up to 0.28 Å from their sites, and its energy falls by 1.3 meV per atom, or 0.16 eV in all. The hops are those of the distorted supercell, with one of each kind standing for the rest.", "As the potential relaxes it in this supercell, without DFT, the vacancy is lowest at Sr1. It is 0.10 eV higher at Sr2.", "The barrier isn't corrected for the strain between the defect and its periodic copies, which is often worth 0.1 eV. The potential's correction, from a cell of 256 atoms (14.1 Å), wasn't applied, since its energies shift there against each other by up to 0.32 eV, which is more than strain would explain, so the cell's size may matter more than usual. With the larger cell's energies, the potential's own barrier would go from 1.03 to 1.11 eV. No elastic band was run there, and its forms and saddles were only relaxed again, so one of them may have turned into another. By a sum over point charges, the charge's interaction with its copies makes the barrier too high by about 0.4 eV divided by the static permittivity, which wasn't calculated.", "The supercell's net moment is 0.0 μB with the vacancy at rest, and 0.1 at the saddle. Each was started from one pattern of spins, and other states of the spins or orbitals, which weren't searched, could shift the barrier.", "On the potential's vacancy and saddle, r²SCAN found forces of 0.34 eV/Å (rms). Relaxing them in r²SCAN moved atoms by up to 0.24 Å. That took 4 steps for the vacancy and 4 steps for the saddle.", "Of 8 candidate hops, the potential has a finished band for 6. The search dropped 1 of the 8 beforehand, for lying over about 5 eV halfway or for sliding to another resting place. With no correction for the cell's size, it has the limiting hop's top at 1.25 eV. The lowest hops that this calculation left to the potential are one from Sr1 to Sr2, of 3.94 Å, with its top at 1.57 eV; one from Sr2 to Sr2, of 4.23 Å, at 1.84 eV; one from Sr1 to Sr2, of 3.71 Å along ⟨101⟩, at 2.13 eV. Those with no finished band include one from Sr2 to Sr2, of 5.05 Å in the ac plane, whose roughly relaxed middle lies at 3.62 eV.", "Joining hops into one network in all three directions takes 2.20 eV, by a calculation that rests partly on structures which only the potential relaxed.", "To the potential this lattice is squeezed, with a mean pressure of 3.1 GPa, which can shift its own values. PET-OMat takes no spins as input, and learned mostly from parallel ones.", "In the supercell the potential has 1.03 eV for the saddle that limits its own easiest path, and on the same structures, with no atom moved, a second potential, MACE-MPA-0, has 1.13 eV.", "The remaining notes are on the crystal's structure and ground state.", "In its magnetic order, a distortion shifts atoms by up to 0.01 Å, which is averaged out in the structure that is given.", "Without a U, the gap in r²SCAN of a compound with moments on an open d shell can be several times too narrow.", "The ground state leaves out spin–orbit coupling, which is strong on Ru, and can change or remove the moments, and with them the order and any gap."]}, "run_times": {"this_property": ["The learned potential PET-OMat, relaxations and nudged elastic bands for a vacancy's hops, then single points of the smaller cell in MACE-MPA-0 (127 atoms, at least 6 paths, minima and saddles relaxed again with 255 atoms): 9.2 min on 16 vCPUs (AMD EPYC).", "The learned potential PET-OMat, finite-difference Hessian to precondition DFT's steps, 4 runs (127 atoms): 77 to 97 s each on 4 vCPUs (Intel Xeon), summing to 5.7 min.", "r²SCAN single point, 29 runs (127 atoms, 4 k-points, spin-polarised, charged cell): 55 s to 2.1 min each on 16 vCPUs, summing to 39 min.", "Together these used 13 vCPU-hours."]}}